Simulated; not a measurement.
{"formula": "La2MgPtO6", "space_group": "P2_1/c", "property": "point defect", "of": {"defect": "interstitial H"}, "method": {"name": "HSE06 supercell at one k-point, with the atoms held where r²SCAN left them after a search in PBEsol, and corrected for its size", "program": "VASP 6.6.1, with our DFT code for the band gap and the permittivities, and pydefect 0.10.1 for the correction", "known_error": "This sort of defect wasn't checked systematically, but donors' levels deeper than 0.1 eV were 0.3 eV from measured ones on average, and anion vacancies' 0.5 eV."}, "notes": ["Charges from +1 to −1 were calculated, in a supercell of 80 atoms whose images lie 11.2 Å apart. There, at one mean-value k-point, away from Γ, VASP relaxed twelve defect structures with PBEsol, and then, with r²SCAN, the best at each charge that the defect held. A relaxation stops, often at its first step in the second functional, once it is predicted to gain under 4 meV more in the first or 8 meV in the second, and that gain is counted. One that runs out of steps may have up to 50 meV left. The size correction (after Kumagai and Oba) uses a static permittivity of 18.6 to 19.2 by axis.", "Only its likeliest places were calculated, so a lower one may have been missed. Only the nearest neighbours are listed, so longer bonds may be left out.", "In such a compound of Pt, HSE06's gap may be too wide as well as too narrow, and the levels' depths err with it.", "The remaining notes are on the crystal's structure and ground state.", "In our tests on compounds of Rh, Ir, Pd, Pt or Au with oxygen or a halogen, the gap in r²SCAN was typically 30 to 50% narrower than HSE06's, which may itself be too wide."], "structure": {"cell": {"a": 5.589, "b": 5.642, "c": 9.692, "beta": 125.23}, "sites": [["La", "4e", 0.2589, 0.0414, 0.7498], ["Mg", "2a", 0, 0, 0], ["Pt", "2d", 0.5, 0, 0.5], ["O", "4e", 0.1695, 0.0187, 0.2519], ["O", "4e", 0.2567, 0.7087, 0.0443], ["O", "4e", 0.3372, 0.2129, 0.0446]], "relaxed_in": "r²SCAN", "starting_structure": "a calculated one from the Open Quantum Materials Database"}, "values": {"host_band_gap_eV": 3.9, "stable_charges": [1, -1], "transition_levels": [{"charges": "+1/-1", "above_valence_band_eV": 2.35, "below_conduction_band_eV": 1.55}]}, "ground_state": {"method": "r²SCAN", "program": "our DFT code", "energy_above_hull_meV_per_atom": 0, "magnetic_order": "none"}, "notes_on_the_results": {"notes": ["VASP then ran HSE06 on three of the defect's structures and on the perfect cell, with the atoms held. Those are the states that were stable in r²SCAN or might become so, and the hybrid hasn't tested any other charge. The valence-band top is the perfect cell's highest level, moved by r²SCAN's step from its k-point to the true top, and the gap of 3.9 eV is HSE06's by our DFT code. These values leave out spin–orbit coupling, which narrows the ground state's gap by 0.09 eV.", "As the Fermi level rises through the gap, the defect's charge goes from +1 to −1. (+1/−1) lies 2.35 eV above the valence-band top and 1.55 eV below the conduction-band bottom. It takes more than one electron at once (negative U), and there the charge 0 lies 0.18 eV higher.", "Counting from the valence-band top, the study from r²SCAN's energies, in the same gap, has (+1/−1) at 2.38 eV.", "At a charge of +1, it has 1 O at 0.99 Å. At a charge of −1, it has 1 O at 1.04 Å, and one O atom has moved 0.8 Å away from it."]}, "run_times": {"this_property": ["Our DFT code, r²SCAN single point (20 atoms, 36 k-points): 13 s on 4 vCPUs (AMD EPYC).", "Our DFT code, HSE06 single point with band energies (20 atoms, 32 k-points, bands at 1 k-point): 1.9 min on 16 vCPUs (AMD EPYC).", "Our DFT code, r²SCAN single point with band energies (20 atoms, 72 k-points, bands at 4 k-points): 22 s on 4 vCPUs (AMD EPYC).", "Our DFT code, r²SCAN DFPT Γ-point phonons, permittivity and Born charges with their ground state (20 atoms, 75 k-points, further k-points of its own for the field's response): 63 s on 16 vCPUs (AMD EPYC).", "pydefect, finite-size charge corrections, 14 runs: 1 to 2 s each on 4 vCPUs (Intel Xeon), summing to 27 s.", "Its runs, timed or not, include those on the perfect crystal, and the semilocal search for the defect's structures."]}}